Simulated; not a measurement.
{"formula": "CeAuAsO", "space_group": "P4/nmm", "property": "altermagnetism and spin splitting", "method": {"name": "r²SCAN", "program": "dft", "known_error": "Its classing of a given order agreed with a second analysis for all 137 antiferromagnets in our tests, so it is as sure as the calculated order and structure."}, "notes": ["These values belong to the calculated collinear order, which may well not be the real one, and another order would have others.", "The values leave out spin–orbit coupling.", "The remaining notes are on the crystal's structure and ground state.", "r²SCAN leaves the 4f electron of trivalent Ce at the Fermi level, which can make an insulator a metal. A partly filled 4f shell has several states in r²SCAN, and a calculation can end in one that is up to 0.1 eV per atom above the lowest."], "caution": "The crystal's structure or ground state is in some doubt; see the notes after the results.", "structure": {"origin_choice": 2, "cell": {"a": 4.045, "c": 8.694}, "sites": [["Ce", "2c", 0.25, 0.25, 0.3599], ["Au", "2a", 0.75, 0.25, 0], ["As", "2c", 0.25, 0.25, 0.7971], ["O", "2b", 0.75, 0.25, 0.5]], "relaxed_in": "r²SCAN", "starting_structure": "a calculated one, made by putting other elements into a structure from the Materials Project or the Crystallography Open Database and relaxing it with the learned potential PET-OMat"}, "values": {"is_altermagnet": false, "largest_spin_moment_within_a_sphere_μB": 0.33}, "ground_state": {"method": "r²SCAN", "program": "dft", "energy_above_hull_meV_per_atom": 42, "magnetic_order": "antiferromagnetic", "kind_of_order_is_decided_in_this_method": false}, "notes_on_the_results": {"notes": ["In the calculated order, spins are parallel out to 6.84 Å, and opposed in all of the Ce–Ce pairs at 6.88 Å and in none at 8.09 Å. The real crystal's pattern can be another.", "It isn't an altermagnet, since a translation takes one spin's atoms to the other's, which makes the two spins' bands the same at every k-point. None of the orders that were searched is one.", "The remaining notes are on the crystal's structure and ground state.", "The magnetic order is undecided, since the lowest states are too close to rank with confidence. Only some starts reach its moments, and DFT often gives such a metal moments that the real one lacks, so this one's may not be real.", "Spin–orbit coupling takes the ground state's density of states at the Fermi level from 0.42 to 0.54 per eV per atom."]}}